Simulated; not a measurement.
{"formula": "NaAgPuCl5", "space_group": "C2/c", "property": "electric field gradients and quadrupole couplings", "method": {"name": "r²SCAN+U (U = 1 eV on Pu)", "program": "dft", "known_error": "In our tests on 74 crystals, none a known magnet or with a U, 83 quadrupole couplings lay typically 10% from the measured ones, but small ones can be far off, and in four salts with nearly degenerate d orbitals Fe's Mössbauer splittings were mostly 1.6 to 3 times too large."}, "notes": ["The gradients are for atoms at rest. Vzz is the tensor's principal value of largest size. A coupling is the size of eQVzz/h, for the isotope's tabulated quadrupole moment Q (Stone, IAEA, INDC(NDS)-0833, 2021). A site's number counts its element's sites in the structure's order.", "Spin–orbit coupling is left out, which can move the gradients at and beside Pu. In our tests it moved some heavy elements' by next to nothing, and Bi's in Bi₂Se₃ by over half.", "The gradients are those of the magnetic state, whose order, uneven filling of the orbitals or slight distortion can give a site a gradient or an asymmetry that the structure's symmetry forbids. Where it makes a site's atoms differ, the largest is given. An NQR line leaves out the hyperfine field of that order, which would split it.", "The remaining notes are on the crystal's structure and ground state.", "With spin–orbit coupling a gap in r²SCAN+U is usually too narrow, so it needn't be nearer the real one than the gap without.", "r²SCAN+U can choose the wrong magnetic order, or give one to a crystal that really has none."], "caution": "Some of these results are doubtful; see the notes after them.", "values": {"sites": {"Na": {"Vzz_1e21_V_per_m2": 0.94, "asymmetry": 0.97, "isotope": "23Na", "quadrupole_coupling_size_MHz": 2.36, "highest_NQR_line_MHz": 1.35}, "Ag": {"Vzz_1e21_V_per_m2": 3.12, "asymmetry": 0.2}, "Pu": {"Vzz_1e21_V_per_m2": null}, "Cl1": {"Vzz_1e21_V_per_m2": 3.95, "asymmetry": 0.4, "Vzz_axis": "along c", "isotope": "35Cl", "quadrupole_coupling_size_MHz": 7.8, "highest_NQR_line_MHz": 4.0}, "Cl2": {"Vzz_1e21_V_per_m2": 5.62, "asymmetry": 0.32, "Vzz_axis": "at 20° to its shortest bond (to Ag)", "isotope": "35Cl", "quadrupole_coupling_size_MHz": 11.1, "highest_NQR_line_MHz": 5.65}, "Cl3": {"Vzz_1e21_V_per_m2": 5.63, "asymmetry": 0.95, "Vzz_axis": "at 15° to its shortest bond (to Ag)", "isotope": "35Cl", "quadrupole_coupling_size_MHz": 11.1, "highest_NQR_line_MHz": 6.35}}}, "structure": {"cell": {"a": 7.82, "b": 12.919, "c": 9.878, "beta": 107.97}, "sites": [["Na", "4e", 0, 0.4324, 0.25], ["Ag", "4e", 0, 0.7134, 0.25], ["Pu", "4a", 0, 0, 0], ["Cl", "4e", 0, 0.0948, 0.25], ["Cl", "8f", 0.165, 0.4153, 0.953], ["Cl", "8f", 0.1837, 0.1657, 0.6416]], "relaxed_in": "r²SCAN+U (U = 1 eV on Pu)", "starting_structure": "a calculated one from the Alexandria database"}, "ground_state": {"method": "r²SCAN+U", "program": "dft", "energy_above_hull_meV_per_atom": 62, "magnetic_order": "ferromagnetic", "kind_of_order_is_decided_in_this_method": false}, "notes_on_the_results": {"notes": ["In 10²¹ V/m², Vzz comes out as +13.7 (asymmetry 0.61) at Pu. That isn't given as a value, since the f shell may be partly filled, and this calculation can't be relied on for which of its orbitals are filled.", "By Löwdin's projections, Cl1's p orbital along the axis of Vzz holds 1.75 electrons, and the two across it 1.83 each on average; Cl2's p orbital along the axis of Vzz holds 1.79 electrons, and the two across it 1.87 each on average; Cl3's p orbital along the axis of Vzz holds 1.80 electrons, and the two across it 1.87 each on average. These counts move charge from anions to cations, so they compare only between sites with like neighbours, and to about 0.03 electron. In our tests an imbalance of under 0.2 electron followed the gradient poorly.", "Where the asymmetry is near 1, Vzz's sign and axis say little.", "The remaining notes are on the crystal's structure and ground state.", "The ground state's moments on plutonium are the spins alone, without the orbital moments that spin–orbit coupling brings. The real moments on plutonium, and their order, may be quite different, or they may vanish.", "The magnetic order is undecided, since the lowest states are too close to rank with confidence.", "The electrons with a U may settle in several states, and this is the lowest that a search found in this cell."]}, "run_times": {"this_property": ["r²SCAN+U single point with electric field gradients (16 atoms, 96 k-points, spin-polarised): 2.4 min on 16 vCPUs (Intel Xeon).", "r²SCAN+U single point (16 atoms, 96 k-points, spin-polarised): 2.4 min on 16 vCPUs (Intel Xeon).", "Together these used 78 vCPU-minutes."]}}